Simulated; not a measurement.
{"formula": "ZnSiAsP", "space_group": "I2_12_12_1", "property": "point defect", "of": {"defect": "Co on Zn's site"}, "method": {"name": "HSE06 supercell at one k-point, with the atoms held where r²SCAN left them after a search in PBEsol, and corrected for its size", "program": "VASP 6.6.1, with our DFT code for the band gap and the permittivities, and pydefect 0.10.1 for the correction", "known_error": "Twelve levels of V to Ni in five semiconductors, none an oxide or halide, lay 0.2 eV too near the valence band on average and up to 0.75."}, "notes": ["VASP then ran HSE06 on four of the defect's structures and on the perfect cell, with the atoms held. Those are the states that were stable in r²SCAN or might become so, with any other spin that lay lowest in PBEsol but that neither of the two could hold, and the hybrid hasn't tested any other charge. The valence-band top is the perfect cell's highest level, moved by r²SCAN's step from its k-point to the true top, and the gap of 1.8 eV is HSE06's by our DFT code.", "Where Co has a partly filled d or f shell, its levels are less sure, since its structures and spins come from semilocal functionals, and a hybrid too can misplace such a shell.", "Only the nearest neighbours are listed, so longer bonds may be left out.", "The remaining notes are on the crystal's structure and ground state.", "The gap in r²SCAN is typically 20 to 30% too narrow, by our tests."], "structure": {"cell": {"a": 5.471, "b": 5.509, "c": 10.694}, "sites": [["Zn", "4c", 0, 0.25, 0.1175], ["Si", "4c", 0, 0.25, 0.6213], ["As", "4a", 0.26, 0, 0.25], ["P", "4b", 0.25, 0.5197, 0]], "relaxed_in": "r²SCAN", "starting_structure": "a calculated one from the Materials Project"}, "values": {"host_band_gap_eV": 1.81, "stable_charges": [0, -1], "transition_levels": [{"charges": "0/-1", "above_valence_band_eV": 1.34, "below_conduction_band_eV": 0.47}]}, "ground_state": {"method": "r²SCAN", "program": "our DFT code", "energy_above_hull_meV_per_atom": 8, "magnetic_order": "none"}, "notes_on_the_results": {"notes": ["Charges from +3 to −3 were calculated, in a supercell of 48 atoms whose images lie 10.2 Å apart. There, at one mean-value k-point, away from Γ, VASP relaxed 35 defect structures with PBEsol, and then, with r²SCAN, the best at each charge that the defect held. A relaxation stops, often at its first step in the second functional, once it is predicted to gain under 4 meV more in the first or 8 meV in the second, and that gain is counted. One that runs out of steps may have up to 50 meV left. The size correction (after Kumagai and Oba) uses a static permittivity of 11.9.", "As the Fermi level rises through the gap, the defect's charge goes from 0 to −1. (0/−1) lies 1.34 eV above the valence-band top and 0.47 eV below the conduction-band bottom. No positive state was found to be stable in the gap (though the crossing (+1/0) lies only 0.08 eV inside the valence band).", "Counting from the valence-band top, the study from r²SCAN's energies, in the same gap, has (0/−1) at 1.21 eV.", "At a charge of 0, with three unpaired electrons and 91% of the atoms' spin on one Co, it has 2 P at 2.29 Å and 2 As at 2.37 Å, where Zn had 2 P at 2.38 Å and 2 As at 2.44 Å. At a charge of −1, with two unpaired electrons and 96% of the atoms' spin on one Co, it has 2 P at 2.23 Å and 2 As at 2.38 Å, where Zn had 2 P at 2.38 Å and 2 As at 2.44 Å."]}, "run_times": {"this_property": ["Our DFT code, r²SCAN single point (8 atoms, 72 k-points): 11 s on 4 vCPUs (Intel Xeon Platinum 8259CL).", "Our DFT code, HSE06 single point with band energies (8 atoms, 5×5×5 k-mesh, bands at 3 k-points): 69 s on 16 vCPUs (AMD EPYC).", "Our DFT code, r²SCAN single point with band energies (8 atoms, 128 k-points, bands at 4 k-points): 10 s on 4 vCPUs (AMD EPYC).", "Our DFT code, r²SCAN DFPT Γ-point phonons, permittivity and Born charges with their ground state (8 atoms, 128 k-points, 432-point k-mesh for the density and further k-points of its own for the field's response): 43 s on 16 vCPUs (AMD EPYC).", "pydefect, finite-size charge corrections, 41 runs: 2 to 3 s each on 4 vCPUs, summing to 86 s.", "Its runs, timed or not, include those on the perfect crystal, and the semilocal search for the defect's structures."]}}